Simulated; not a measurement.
{"formula": "Rh7B3", "space_group": "P6_3mc", "property": "vacancy", "of": {"defect": "Rh vacancy", "site": ["Rh", "6c", 0.4561, 0.5439, 0.5076], "charge": 0}, "method": {"name": "r²SCAN supercell, relaxed in a fixed cell", "program": "dft", "known_error": "In 25 pure metals the vacancy's energy was 0.3 eV from the measured one on average and up to 1.1 eV off; no alloy or metallic compound was checked, and of magnetic compounds only two oxides, whose O vacancies were 0.3 and 0.9 eV too high."}, "notes": ["It is in a supercell of 60 atoms that repeats every 8.9 Å.", "An element's sites are numbered in the order in which the structure lists them."], "caution": "Some of these results are doubtful; see the notes after them.", "values": {"formation_energy_with_its_atom_put_in_its_element_eV": 1.1, "the_same_with_no_atom_moved_eV": 1.49, "element_as": "fcc Rh (space group Fm-3m)", "change_of_net_moment_muB": 0.0}, "structure": {"cell": {"a": 7.451, "c": 4.821}, "sites": [["Rh", "2b", "1/3", "2/3", 0], ["Rh", "6c", 0.1228, 0.8772, 0.1496], ["Rh", "6c", 0.4561, 0.5439, 0.5076], ["B", "6c", 0.189, 0.811, 0.7567]], "relaxed_in": "r²SCAN", "starting_structure": "a calculated one from the Materials Project"}, "ground_state": {"method": "r²SCAN", "program": "dft", "energy_above_hull_meV_per_atom": 19, "magnetic_order": "none"}, "notes_on_the_results": {"notes": ["Of the sites that DFT relaxed, the cheapest is Rh3.", "Relaxing moves the nearest atoms: 2 B by 0.05 Å inwards.", "A learned potential (PET-OMat) gave DFT its first guesses, and found no other low minimum by pushing the atoms around this vacancy. Also relaxed: Rh1, 0.39 eV higher (its largest move is B's 0.07 Å); Rh2, 0.42 eV higher (its largest move is Rh's 0.11 Å). That comparison is only on the relaxation's coarser k-points.", "The crystal lies above a mixture that has elemental Rh, so Rh's chemical potential in it may be above the element's, which would raise the energy by as much."]}, "run_times": {"this_property": ["The learned potential PET-OMat, relaxations of a supercell with a vacancy (59 atoms, 3 defect positions): 46 s on 16 vCPUs (AMD EPYC).", "r²SCAN relaxation in a fixed cell, 4 runs (3×3×3 k-mesh): from 38 s (59 atoms, 5 steps) to 96 s (59 atoms, 4 steps) on 16 vCPUs (Intel Xeon), summing to 5.0 min.", "r²SCAN single point, 11 runs: from 33 s (59 atoms, 3×3×3 k-mesh) to 5.9 min (59 atoms, 256 k-points) on 16 vCPUs (Intel Xeon), summing to 22 min.", "r²SCAN single point (20 atoms, 81 k-points): 16 s on 4 vCPUs (Intel Xeon).", "Together these used 7.3 vCPU-hours.", "Its runs, timed or not, include those on the perfect crystal, but not any shared ones behind its element's energy."]}}